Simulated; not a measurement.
{"formula": "Li2MnCl6", "space_group": "P2_1/c", "property": "a calculation that gave no result", "of": {"calculation": "magnetocrystalline anisotropy", "settings": {"functional": "r2SCAN", "self-consistent": false}}, "method": {"name": "magnetocrystalline anisotropy, for the crystal as relaxed in r²SCAN+U (U = 1.7 eV on Mn)", "program": "dft"}, "notes": ["The remaining notes are on the crystal's structure and ground state.", "In our tests on five chlorides and bromides, the gap in r²SCAN with a U was up to 1.5 eV too narrow.", "r²SCAN+U can choose the wrong magnetic order, or give one to a crystal that really has none."], "structure": {"cell": {"a": 6.109, "b": 6.634, "c": 11.266, "beta": 121.28}, "sites": [["Li", "4e", 0.3452, 0.134, 0.839], ["Mn", "2a", 0, 0, 0], ["Cl", "4e", 0.0979, 0.2093, 0.4296], ["Cl", "4e", 0.2444, 0.6791, 0.4364], ["Cl", "4e", 0.3567, 0.0431, 0.2198]], "relaxed_in": "r²SCAN+U (U = 1.7 eV on Mn)", "starting_structure": "a calculated one from the Alexandria database"}, "ground_state": {"method": "r²SCAN+U", "program": "dft", "energy_above_hull_meV_per_atom": 37, "magnetic_order": "ferromagnetic"}, "notes_on_the_results": {"notes": ["The anisotropy is not settled, since second variation comes out unstable, and self-consistent runs alone aren't made for an order of so low a symmetry. The finest k-mesh has 24 points, with a smearing of 0.05 eV. An unstable response may be the method's fault, or the calculated collinear order may be no minimum.", "The remaining notes are on the crystal's structure and ground state.", "Another structure of this formula, one built by analogy with a form of Ag₂ReCl₆, in space group R-3, lies 36 meV per atom below the crystal."]}, "run_times": {"this_calculation": ["r²SCAN single point with force-theorem magnetic anisotropy, stopped by an error, 3 runs (18 atoms, 24 k-points, spin-polarised): 27 to 62 s each on 16 vCPUs, summing to 2.1 min.", "r²SCAN single point (18 atoms, 24 k-points, spin-polarised): 62 s on 4 vCPUs (Intel Xeon).", "pymatgen, Ewald sums of magnetic dipoles: 1 s on 4 vCPUs (AMD EPYC).", "Together these used 38 vCPU-minutes."]}}